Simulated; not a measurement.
{"formula": "BaMn(SO4)2", "space_group": "P321", "property": "infrared spectrum", "method": {"name": "r²SCAN+U (U = 1.7 eV on Mn), from the harmonic vibrations at Γ and the Born charges, with those charges from Berry phases, and with the electronic permittivity in HSE06", "program": "dft", "known_error": "In our tests of r²SCAN on 200 measured infrared and Raman lines of 41 crystals, half of the frequencies were within 1.6% and nine in ten within 7%, soft ones worst, but no intensity was compared with a measurement; none of those tests was on a magnet."}, "notes": ["In our tests HSE06's electronic permittivity was 5% below the measured one in MnO, and 7 to 25% below PBEsol+U's in four oxides.", "By symmetry, the optical modes are 5A1, seen in Raman spectra alone; 6A2, seen in infrared spectra alone; and 11E, seen in both Raman and infrared spectra.", "Only a few kinds of bond are examined in naming a mode's motion, so it may also stretch others.", "The lines are at their harmonic, transverse frequencies. Stability away from Γ wasn't calculated. Intensities are areas, averaged over directions and for a mole of the formula as it's written. A relative one has the largest as 100, and is null where symmetry forbids the line. Brackets give the direction of the field that is absorbed. Only the main shares of the kinetic energy are given.", "The remaining notes are on the crystal's structure and ground state.", "In our tests on oxides of divalent Mn or Ni, the gap in r²SCAN with a U was mostly too narrow, by up to 1.8 eV.", "r²SCAN+U can choose the wrong magnetic order, or give one to a crystal that really has none."], "caution": "The crystal's structure or ground state is in some doubt; see the notes after the results.", "values": {"infrared_active_lines": 17, "strongest_line_cm-1": 1113, "its_intensity_km_per_mol": 2935, "total_intensity_km_per_mol": 7359, "highest_polar_longitudinal_frequency_cm-1": 1216, "lines": [{"frequency_cm-1": 81, "symmetry": "E (⊥ c)", "relative_intensity": 0, "raman_active": true, "kinetic_energy": "O 64%"}, {"frequency_cm-1": 90, "symmetry": "E (⊥ c)", "relative_intensity": 2, "raman_active": true, "kinetic_energy": "Ba 46%, O 33%"}, {"frequency_cm-1": 105, "symmetry": "A2 (∥ c)", "relative_intensity": 1, "raman_active": false, "kinetic_energy": "O 92%", "motion": "turns SO₄ groups"}, {"frequency_cm-1": 131, "symmetry": "E (⊥ c)", "relative_intensity": 2, "raman_active": true, "kinetic_energy": "O 92%", "motion": "turns SO₄ groups"}, {"frequency_cm-1": 134, "symmetry": "A1", "relative_intensity": null, "raman_active": true, "kinetic_energy": "O 94%", "motion": "turns SO₄ groups"}, {"frequency_cm-1": 140, "symmetry": "A2 (∥ c)", "relative_intensity": 4, "raman_active": false, "kinetic_energy": "Ba 60%, O 26%"}, {"frequency_cm-1": 167, "symmetry": "E (⊥ c)", "relative_intensity": 11, "raman_active": true, "kinetic_energy": "O 62%, Mn 24%"}, {"frequency_cm-1": 201, "symmetry": "E (⊥ c)", "relative_intensity": 12, "raman_active": true, "kinetic_energy": "O 58%, Mn 36%"}, {"frequency_cm-1": 206, "symmetry": "A1", "relative_intensity": null, "raman_active": true, "kinetic_energy": "O 68%, S 32%", "motion": "shifts SO₄ groups"}, {"frequency_cm-1": 272, "symmetry": "A2 (∥ c)", "relative_intensity": 8, "raman_active": false, "kinetic_energy": "Mn 78%, O 16%", "motion": "stretches Mn–O"}, {"frequency_cm-1": 436, "symmetry": "E (⊥ c)", "relative_intensity": 0, "raman_active": true, "kinetic_energy": "O 100%", "motion": "bends SO₄ groups"}, {"frequency_cm-1": 447, "symmetry": "E (⊥ c)", "relative_intensity": 0, "raman_active": true, "kinetic_energy": "O 100%", "motion": "bends SO₄ groups"}, {"frequency_cm-1": 592, "symmetry": "A2 (∥ c)", "relative_intensity": 7, "raman_active": false, "kinetic_energy": "O 77%, S 23%", "motion": "bends SO₄ groups"}, {"frequency_cm-1": 610, "symmetry": "A1", "relative_intensity": null, "raman_active": true, "kinetic_energy": "O 83%, S 17%", "motion": "bends SO₄ groups"}, {"frequency_cm-1": 617, "symmetry": "E (⊥ c)", "relative_intensity": 8, "raman_active": true, "kinetic_energy": "O 73%, S 27%", "motion": "bends SO₄ groups"}, {"frequency_cm-1": 621, "symmetry": "E (⊥ c)", "relative_intensity": 2, "raman_active": true, "kinetic_energy": "O 73%, S 26%", "motion": "bends SO₄ groups"}, {"frequency_cm-1": 1011, "symmetry": "A2 (∥ c)", "relative_intensity": 0, "raman_active": false, "kinetic_energy": "O 99%", "motion": "stretches S–O symmetrically"}, {"frequency_cm-1": 1012, "symmetry": "A1", "relative_intensity": null, "raman_active": true, "kinetic_energy": "O 99%", "motion": "stretches S–O symmetrically"}, {"frequency_cm-1": 1096, "symmetry": "E (⊥ c)", "relative_intensity": 42, "raman_active": true, "kinetic_energy": "O 56%, S 44%", "motion": "stretches S–O antisymmetrically"}, {"frequency_cm-1": 1102, "symmetry": "A2 (∥ c)", "relative_intensity": 50, "raman_active": false, "kinetic_energy": "O 57%, S 43%", "motion": "stretches S–O antisymmetrically"}, {"frequency_cm-1": 1113, "symmetry": "E (⊥ c)", "relative_intensity": 100, "raman_active": true, "kinetic_energy": "O 57%, S 43%", "motion": "stretches S–O antisymmetrically"}, {"frequency_cm-1": 1176, "symmetry": "A1", "relative_intensity": null, "raman_active": true, "kinetic_energy": "O 56%, S 44%", "motion": "stretches S–O antisymmetrically"}]}, "structure": {"cell": {"a": 5.106, "c": 7.653}, "sites": [["Ba", "1a", 0, 0, 0], ["Mn", "1b", 0, 0, 0.5], ["S", "2d", "1/3", "2/3", 0.2519], ["O", "2d", "1/3", "2/3", 0.0582], ["O", "6g", 0.112, 0.7527, 0.3128]], "relaxed_in": "r²SCAN+U (U = 1.7 eV on Mn)", "starting_structure": "a calculated one, made by putting other elements into a structure from the Materials Project or the Crystallography Open Database and relaxing it with the learned potential PET-OMat"}, "ground_state": {"method": "r²SCAN+U", "program": "dft", "energy_above_hull_meV_per_atom": 18, "magnetic_order": "ferromagnetic", "kind_of_order_is_decided_in_this_method": false}, "notes_on_the_results": {"notes": ["The Born charges, as means over directions and each element's atoms, are 2.66 for Ba, 2.68 for Mn, 3.64 for S and −1.58 for O. A line's dipole needn't follow from the mean Born charges, since their principal values run from −2.71 to −0.92 for O.", "The remaining notes are on the crystal's structure and ground state.", "The magnetic order is undecided, since the lowest states are too close to rank with confidence.", "The gap depends on the order: in r²SCAN+U and on the same k-points, another state, with opposed spins and no net moment, has a gap that is 0.10 eV wider."]}, "run_times": {"this_property": ["r²SCAN+U finite-difference Γ-point phonons with their ground state (12 atoms, 75 k-points, spin-polarised): 75 s on 16 vCPUs (Intel Xeon).", "r²SCAN+U single point with Berry-phase polarisation (12 atoms, 75 k-points, spin-polarised): 11 s on 4 vCPUs (Intel Xeon).", "r²SCAN+U single point with Berry-phase polarisation, 12 runs (12 atoms, 75 k-points, spin-polarised): 4 to 10 s each on 16 vCPUs, summing to 93 s.", "HSE06 single point (12 atoms, 18 k-points, spin-polarised): 13 s on 16 vCPUs (Intel Xeon).", "HSE06 DFPT permittivity and Born charges with their ground state (12 atoms, 18 k-points, further k-points of its own for the field's response, spin-polarised): 46 s on 16 vCPUs (AMD EPYC).", "Together these used 61 vCPU-minutes."]}}